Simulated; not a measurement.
{"formula": "LaAu2ZnGe", "space_group": "I-4m2", "property": "Bader charges", "method": {"name": "r²SCAN, with Bader's analysis of the density", "program": "our DFT code", "known_error": "In our tests on over 100 crystals, our DFT code's and VASP's mean charges of an element differed by 0.01 e in the median, and by about 0.3 e at most, in perchlorates, where our DFT code's match a calculation with all the electrons."}, "notes": ["A Bader charge is not an oxidation state: in a salt it's usually smaller, and in an alloy it also counts how the atoms share the space.", "Our own script averages the atoms' charges, and gives any maximum of the density on a bond between two like atoms of a non-metal or metalloid to those atoms.", "Electrons between the atoms, as in an electride, count as an atom's unless the density has a maximum there.", "The values leave out spin–orbit coupling."], "values": {"mean_charges_e": {"La": 1.69, "Au": -1.05, "Zn": 0.33, "Ge": 0.09}, "mean_basin_volumes_Å3": {"La": 22.7, "Au": 24.9, "Zn": 14.4, "Ge": 18.0}}, "structure": {"cell": {"a": 4.42, "c": 10.748}, "sites": [["La", "2a", 0, 0, 0], ["Au", "4e", 0, 0, 0.3733], ["Zn", "2c", 0, 0.5, 0.25], ["Ge", "2d", 0, 0.5, 0.75]], "relaxed_in": "r²SCAN", "starting_structure": "a calculated one from the Open Quantum Materials Database"}, "ground_state": {"method": "r²SCAN", "program": "our DFT code", "energy_above_hull_meV_per_atom": 57, "magnetic_order": "none"}, "run_times": {"this_property": ["Our DFT code, r²SCAN single point with Bader charges (5 atoms, 864 k-points): 15 s on 4 vCPUs (AMD EPYC)."]}}